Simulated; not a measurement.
{"formula": "Na3Ce2NpTe6", "space_group": "C2/m", "property": "band gap", "method": {"name": "HSE06, without phonons or spin–orbit coupling", "program": "dft", "known_error": "We have no test on such magnets, and in our tests on four magnetic dioxides of actinides HSE06 missed the measured gap by 0.3 eV on average."}, "notes": ["The least direct gap is taken within one spin.", "Spin–orbit coupling, which is left out, splits a partly filled f shell, and may change this gap markedly.", "Coordinates of k are in the reciprocal axes of the conventional cell.", "The remaining notes are on the crystal's structure and ground state.", "r²SCAN leaves the 4f electron of trivalent Ce at the Fermi level, which can make an insulator a metal. A partly filled 4f shell has several states in r²SCAN, and a calculation can end in one that is up to 0.1 eV per atom above the lowest.", "A partly filled 5f shell has several states in r²SCAN, and a calculation can end in one that is up to 0.1 eV per atom above the lowest, with another gap and another ranking of the magnetic orders.", "The ground state's moments on neptunium are the spins alone, without the orbital moments that spin–orbit coupling brings. The real moments on neptunium, and their order, may be quite different, or they may vanish.", "r²SCAN+rVV10 can choose the wrong magnetic order, or give one to a crystal that really has none."], "caution": "The crystal's structure or ground state is in some doubt; see the notes after the results.", "structure": {"cell": {"a": 7.889, "b": 13.68, "c": 7.847, "beta": 109.63}, "sites": [["Na", "2a", 0, 0, 0], ["Na", "4g", 0, 0.3326, 0], ["Ce", "4h", 0, 0.1667, 0.5], ["Np", "2d", 0, 0.5, 0.5], ["Te", "4i", 0.2507, 0, 0.743], ["Te", "8j", 0.246, 0.3346, 0.7429]], "relaxed_in": "r²SCAN+rVV10", "starting_structure": "a calculated one from the Alexandria database"}, "values": {"band_gap_eV": 1.6, "gap_type": "indirect", "valence_top_at": "Γ", "conduction_bottom_at": "zone-boundary point k = (0.5, 0.5, −0.5)", "least_direct_gap_eV": 1.95, "least_direct_gap_at": "zone-boundary point k = (0.5, 0.5, −0.5)", "band_gap_with_spin_orbit_eV": null}, "ground_state": {"method": "r²SCAN+rVV10", "program": "dft", "energy_above_hull_meV_per_atom": 0, "band_gap_eV": 0.85, "band_gap_with_spin_orbit_eV": 0.79, "magnetic_order": "ferromagnetic", "kind_of_order_is_decided_in_this_method": false}, "notes_on_the_results": {"notes": ["Both edges belong to the majority spin.", "HSE06 with spin–orbit coupling isn't set up here for magnets. The change that the coupling makes in r²SCAN+rVV10 would leave a gap of 1.53 eV, but what it does to this partly filled shell there needn't hold in HSE06.", "The remaining notes are on the crystal's structure and ground state.", "The magnetic order is undecided, since the lowest states are too close to rank with confidence.", "The gap depends on the order: in r²SCAN+rVV10 and on the same k-points, another state, with opposed spins and no net moment, has a gap that is 0.10 eV wider."]}, "run_times": {"this_property": ["HSE06 single point with band energies, 2 runs (12 atoms, 3×3×3 k-mesh, bands at 6 k-points, spin-polarised): 7.1 to 15 min each on 16 vCPUs (Intel Xeon).", "PBEsol+U single point, 2 runs (12 atoms, 8 k-points, spin-polarised): 34 s to 6.3 min each on 4 vCPUs (Intel Xeon).", "PBEsol+U search for the lowest filling of the orbitals (12 atoms, 8 k-points, spin-polarised, light settings): 3.7 min on 4 vCPUs (Intel Xeon).", "Together these used 6.6 vCPU-hours."]}}